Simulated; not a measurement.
{"material": "amorphous Sn₄₇In₄₄W₉ oxide", "nominal_atomic_percent": {"In": 15.33, "O": 65.16, "Sn": 16.38, "W": 3.14}, "how_its_cells_were_made": "The learned potential PET-MAD-S 1.6 cooled 6 melts of about 102 atoms (starting temperature 3500 to 4000 K) at 77 to 88 K/ps, with its pressure corrected to DFT's, to 45% of their starting temperature, and then to 300 K in a few ps. VASP, in r²SCAN+rVV10 without spin, then relaxed each glass's atoms and volume at 0 K. Springs kept the hot anions from pairing. So fast a quench leaves more disorder than a real glass has, and the composition may really crystallise or unmix.", "cell": "Number 2 of 6. One cell's values scatter about the glass's.", "atoms_in_the_cell": {"In": 16, "O": 67, "Sn": 17, "W": 3}, "structure": {"method": "A learned potential's quench, last relaxed in r²SCAN+rVV10 by our DFT code.", "cubic_cell_side_angstrom": 11.017, "positions_angstrom": {"In": [[7.2, 1.46, 7.77], [2.12, 2.92, 3.81], [10.32, 1.32, 3.43], [5.47, 0.38, 4.35], [9.43, 7.22, 10.75], [8.36, 1.82, 0.67], [3.77, 8.4, 3.39], [9.78, 8.44, 3.79], [2.7, 2.62, 10.38], [7.51, 9.78, 9.41], [1.43, 5.91, 4.22], [1.46, 8.34, 6.27], [4.58, 2.69, 6.99], [10.11, 1.85, 8.94], [3.46, 5.28, 1.15], [6.06, 3.84, 10.06]], "O": [[4.29, 3.58, 0.36], [3.17, 4.69, 3.28], [6.9, 7.7, 8.78], [9.6, 9.2, 9.86], [7.88, 9.49, 3.43], [1.05, 9.13, 0.0], [3.65, 10.46, 3.85], [0.33, 10.11, 7.11], [2.81, 10.01, 6.47], [5.64, 2.38, 8.72], [4.18, 1.12, 10.82], [3.01, 7.14, 1.82], [5.55, 9.26, 5.23], [5.2, 2.56, 3.57], [5.72, 8.24, 2.66], [4.33, 4.36, 5.76], [8.52, 8.5, 5.66], [9.28, 6.55, 8.78], [3.36, 10.11, 1.11], [4.3, 7.92, 7.64], [1.65, 4.14, 0.33], [8.13, 6.81, 3.32], [3.03, 3.17, 8.45], [8.99, 5.42, 0.88], [10.02, 2.87, 10.94], [0.43, 6.49, 10.82], [8.22, 1.04, 9.65], [9.5, 2.92, 5.16], [3.34, 6.01, 10.04], [7.52, 0.8, 4.87], [1.21, 7.85, 8.33], [5.55, 5.6, 8.04], [6.25, 5.83, 10.7], [7.78, 4.25, 8.77], [8.62, 10.83, 1.14], [5.49, 5.4, 2.16], [5.1, 0.73, 6.39], [4.36, 8.41, 10.61], [0.51, 5.94, 2.36], [7.24, 10.3, 7.38], [5.56, 6.47, 4.92], [0.16, 0.35, 9.99], [2.75, 2.22, 5.93], [10.22, 8.41, 1.66], [0.44, 4.46, 8.58], [7.93, 5.91, 6.45], [5.91, 0.34, 2.31], [6.62, 2.8, 0.77], [6.16, 10.25, 10.98], [1.09, 4.17, 5.24], [10.15, 10.53, 4.57], [8.48, 2.14, 2.83], [0.17, 7.42, 4.96], [5.22, 10.3, 8.84], [2.96, 7.25, 5.08], [1.59, 8.99, 2.98], [1.27, 0.94, 4.28], [0.23, 3.12, 2.71], [7.63, 7.98, 0.65], [6.81, 2.89, 6.15], [2.95, 1.77, 2.15], [2.44, 5.68, 7.29], [0.34, 0.33, 1.85], [9.17, 1.08, 7.14], [2.71, 10.38, 9.32], [7.24, 4.3, 3.95], [0.69, 1.91, 7.51]], "Sn": [[10.82, 4.34, 1.16], [5.22, 4.59, 3.96], [4.96, 1.98, 1.58], [2.18, 10.92, 2.59], [1.53, 6.01, 9.17], [7.21, 6.23, 1.6], [4.81, 9.84, 6.99], [5.06, 7.01, 9.45], [8.72, 10.5, 5.97], [0.78, 9.67, 9.07], [1.13, 7.68, 1.43], [6.93, 9.67, 1.71], [10.39, 10.2, 0.55], [1.56, 0.57, 6.26], [1.59, 3.71, 7.11], [4.25, 6.25, 6.49], [6.91, 7.94, 4.47]], "W": [[7.87, 2.73, 4.61], [7.71, 5.96, 8.14], [4.13, 10.23, 10.46]]}}, "density": {"method": "The volume that VASP's r²SCAN+rVV10 gave after the learned potential's quench.", "known_error": "It was 4% from the measured density (root mean square) in 45 oxide glasses and dense films.", "g_per_cm3": 6.8}, "thermal_conductivity": {"method": "Calculated by the harmonic theory of Allen and Feldman, in r²SCAN+rVV10 without spin, by our plane-wave PAW DFT code. That relaxed the cell's atoms again at its volume, to 0.003 eV/Å, and found its force constants by perturbation theory, at 500 eV and Γ. They were interpolated to 4×4×4 wavevectors, with the long-ranged forces of the Born charges. A mode's diffusivity sums its couplings to the others by the heat flux, and we gave that sum's delta function a Gaussian's standard deviation of 1.1 meV, which is four spacings of the lower half of the modes. The modes have Bose–Einstein statistics, and the structure is frozen at every temperature. Anharmonicity, the long free paths of sound waves, any electrons' heat and a film's interfaces are left out.", "known_error": "It usually reads low, and it failed its check on films. For about 55 bulk oxide glasses at room temperature, it gave a median 0.8 of the measured value, and 0.65 to 1.1 for eight in ten. About a quarter of those were measured as diffusivities, which we multiplied by our own heat capacities. For 19 oxide and nitride films the median was 0.8 too, but that range was 0.5 to 1.6, and it predicted the changes between one laboratory's films no better than assuming none. In–Zn and In–Ga–Zn oxides read 0.45 to 0.75, and no oxide of Hf or Zr could be checked. Other temperatures are nearly unchecked, and the cold values can be much lower still, as Si₃N₄'s was at 100 K.", "at_300_k_w_per_m_k": 0.739, "along_x_y_and_z_at_300_k_w_per_m_k": [0.676, 0.763, 0.778], "by_temperature_w_per_m_k": {"100 K": 0.398, "150 K": 0.53, "200 K": 0.625, "250 K": 0.692, "300 K": 0.739, "400 K": 0.797, "500 K": 0.829, "600 K": 0.848}}, "dielectric_response": {"method": "Perturbation theory in r²SCAN+rVV10 by our DFT code, on a shifted 2×2×2 mesh, with the ions' part from the harmonic modes at Γ. One soft mode can dominate that part in a cell.", "known_error": "These weren't themselves checked against measurements. In 356 oxide cells both constants were a median 2% above those of a method in VASP, whose static constant erred by about 25% against measured oxides. That one was 1.6 to 1.8 times too high for five of nine films with much La or Zr, and only 0.4 to 0.6 of the four highest measured constants, those of Nb₂O₅, SrTa₂O₆, LaLuO₃ and a bismuth borate.", "electronic_dielectric_constant": 4.37, "static_dielectric_constant": 15.3, "mean_born_charges_e": {"In": 3.39, "O": -2.11, "Sn": 4.14, "W": 5.71}}, "run_times": ["r²SCAN+rVV10 relaxation, perturbation theory with a field and Allen–Feldman sums in our DFT code (103 atoms): 794 s on 16 vCPUs (AMD EPYC)."]}